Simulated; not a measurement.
{"material": "monolayer phosphorene on Sb(0001)", "family": "contacts to monolayer semiconductors", "design": {"channel": "phosphorene", "contact": "Sb", "face": null}, "system": "monolayer phosphorene on Sb(0001)", "channel": "phosphorene", "contact": "Sb", "contact_structure": "arsenic type", "contact_face": "(0001)", "method": "One unstrained sheet on a slab of the contact, relaxed in r²SCAN+rVV10 by our DFT code, with 0.1 eV of Gaussian smearing, from a structure that the learned potential PET-MAD had chosen and relaxed. The free sheet's HSE06 band edges, with spin–orbit shifts from r²SCAN in VASP, are placed by the electrostatic potential at the sheet's innermost atoms. The values are the cells' weighted mean.", "check_against_measurements": {"summary": "Against published spectra of 18 monolayers on clean conductors (such as those of Bruix et al.), hole barriers were 0.20 eV off (root mean square, and 0.64 at worst), and the change from one channel to another 0.13 eV off, while three monolayer transistors' electron barriers (Xing et al. and Liu et al.) were 0.16 to 0.63 eV under the calculated ones. The change from one contact to another is much less sure: in those spectra it was 0.23 eV off, no better than predicting no change (0.20), and in devices, mostly of thicker flakes that were calculated as one sheet, it was 0.34 eV off against 0.42, a gain that rests on one laboratory's series, with only 5 of 14 large calculated changes measured at half their size or more. One more measured contact gave no result, as its relaxation didn't settle. A later comparison, with one spectrum each of MoSSe, WSSe, PtTe₂, phosphorene, arsenene and PbI₂ (such as that of Sakano et al.), was worse: their hole barriers were 0.38 eV off (0.73 for phosphorene), and a change of channel 0.41 eV, against 0.73 for predicting none. Beyond those, only the dichalcogenides of Mo and W, PtSe₂, InSe and GaSe were compared. The other properties, the metallic compounds and most of the other contacts weren't.", "properties": {"electron barrier": {"bar": "missed, with an error of 0.23 eV in a change of contact in spectra, against 0.20 for predicting no change, though it met the bar in devices and, over all the spectra, for a change of channel", "least_change_taken_as_resolved": "0.45 eV"}, "hole barrier": {"bar": "missed, with an error of 0.23 eV in a change of contact in spectra, against 0.20 for predicting no change, though it met the bar in devices and, over all the spectra, for a change of channel", "least_change_taken_as_resolved": "0.45 eV"}}, "failed": {"a barrier's change between two contacts, against spectra": "an error in a change of 0.23 eV, against a bar of 0.40 and 0.20 for predicting no change, though it beat that against devices"}}, "limits": "This is an ideal, clean and static contact to an undoped sheet, unlike a metal that is evaporated straight onto one. The free sheet's edges are moved rigidly, which leaves out the contact's screening of the gap and the mixing of their states. Barriers read from transistors can be far lower. Only pure Fe, Co and Ni have spin, and no charge density wave is looked for, though a contact's free top layer can relax into one. The sheet can shift one thin slab's work function by up to about 0.3 eV.", "definitions": "The electron barrier is the sheet's conduction edge less the Fermi level, and the hole barrier the Fermi level less its valence edge. The spacing is between the two facing planes of atoms. The work of separation parts the two without letting either relax.", "free_sheet": {"structure": "black phosphorus", "lattice_A": [3.287, 4.587], "ionisation_energy_eV": 5.432, "electron_affinity_eV": 3.915}, "values": {"electron_barrier_eV": 0.551, "hole_barrier_eV": 0.966, "work_function_of_slab_underside_eV": 4.312, "vacuum_level_change_on_adding_sheet_eV": 0.22, "rigid_work_of_separation_J_per_m2": 0.31, "spacing_between_outer_planes_A": 3.358}, "cells": [{"contact_thickness": "6 planes", "contact_strains": [0.021, -0.0196], "area_A2": 211.04, "weight": 0.5, "values": {"electron_barrier_eV": 0.542, "hole_barrier_eV": 0.975, "work_function_of_slab_underside_eV": 4.296, "vacuum_level_change_on_adding_sheet_eV": 0.226, "rigid_work_of_separation_J_per_m2": 0.309, "spacing_between_outer_planes_A": 3.36}, "largest_force_eV_per_A": 0.038, "structure_from_learned_potential": {"cell_A": [[6.573, 9.173, 0.0], [-13.147, 13.76, 0.0], [0.0, 0.0, 28.715]], "symbols": ["P", "P", "P", "P", "P", "P", "P", "P", "P", "P", "P", "P", "P", "P", "P", "P", "P", "P", "P", "P", "P", "P", "P", "P", "P", "P", "P", "P", "P", "P", "P", "P", "P", "P", "P", "P", "P", "P", "P", "P", "P", "P", "P", "P", "P", "P", "P", "P", "P", "P", "P", "P", "P", "P", "P", "P", "Sb", "Sb", "Sb", "Sb", "Sb", "Sb", "Sb", "Sb", "Sb", "Sb", "Sb", "Sb", "Sb", "Sb", "Sb", "Sb", "Sb", "Sb", "Sb", "Sb", "Sb", "Sb", "Sb", "Sb", "Sb", "Sb", "Sb", "Sb", "Sb", "Sb", "Sb", "Sb", "Sb", "Sb", "Sb", "Sb", "Sb", "Sb", "Sb", "Sb", "Sb", "Sb", "Sb", "Sb", "Sb", "Sb", "Sb", "Sb", "Sb", "Sb", "Sb", "Sb", "Sb", "Sb", "Sb", "Sb", "Sb", "Sb", "Sb", "Sb", "Sb", "Sb", "Sb", "Sb", "Sb", "Sb", "Sb", "Sb", "Sb", "Sb", "Sb", "Sb", "Sb", "Sb", "Sb", "Sb", "Sb", "Sb"], "positions_A": [[-11.279, 16.117, 21.661], [-9.641, 17.579, 21.633], [-9.648, 18.423, 19.551], [-11.302, 19.88, 19.6], [-8.002, 11.531, 21.643], [-6.362, 12.994, 21.667], [-6.354, 13.807, 19.572], [-7.992, 15.286, 19.561], [-8.004, 16.115, 21.652], [-6.36, 17.575, 21.69], [-6.362, 18.386, 19.596], [-7.992, 19.877, 19.567], [-8.006, 20.699, 21.66], [-6.358, 22.154, 21.713], [-6.361, 22.968, 19.624], [-7.991, 24.46, 19.568], [-4.714, 6.956, 21.715], [-3.065, 8.411, 21.658], [-3.079, 9.235, 19.566], [-4.712, 10.725, 19.598], [-4.711, 11.538, 21.693], [-3.068, 12.997, 21.645], [-3.079, 13.827, 19.555], [-4.719, 15.304, 19.573], [-4.709, 16.119, 21.67], [-3.07, 17.583, 21.634], [-3.081, 18.418, 19.547], [-4.728, 19.882, 19.561], [-4.708, 20.7, 21.656], [-3.07, 22.163, 21.63], [-3.077, 23.006, 19.548], [-4.732, 24.46, 19.572], [-1.434, 2.352, 21.658], [0.215, 3.806, 21.709], [0.22, 4.631, 19.626], [-1.421, 6.105, 19.562], [-1.432, 6.942, 21.647], [0.211, 8.4, 21.678], [0.232, 9.236, 19.596], [-1.424, 10.69, 19.556], [-1.43, 11.536, 21.638], [0.209, 12.997, 21.657], [0.234, 13.826, 19.57], [-1.421, 15.28, 19.555], [-1.429, 16.124, 21.639], [0.211, 17.586, 21.653], [0.229, 18.402, 19.56], [-1.418, 19.868, 19.554], [1.865, 6.954, 21.684], [3.509, 8.41, 21.644], [3.496, 9.249, 19.559], [1.855, 10.726, 19.63], [1.861, 11.548, 21.715], [3.51, 13.0, 21.655], [3.494, 13.826, 19.564], [1.862, 15.317, 19.624], [-9.052, 12.058, 16.274], [-9.555, 16.283, 16.29], [-4.487, 6.052, 16.219], [-5.0, 10.278, 16.223], [-5.49, 14.525, 16.236], [-5.987, 18.781, 16.22], [0.058, 0.082, 16.21], [-0.47, 4.299, 16.231], [-0.966, 8.529, 16.262], [-1.452, 12.776, 16.273], [-1.96, 17.013, 16.27], [3.11, 6.767, 16.277], [2.609, 11.003, 16.243], [-7.545, 20.745, 14.733], [-1.475, 2.048, 14.706], [-2.969, 14.752, 14.746], [-3.471, 18.986, 14.729], [-10.56, 14.046, 14.74], [2.072, 4.516, 14.767], [1.56, 8.744, 14.766], [1.046, 12.973, 14.742], [-6.041, 8.033, 14.733], [-6.545, 12.273, 14.753], [-7.044, 16.509, 14.766], [-1.975, 6.284, 14.72], [-2.472, 10.518, 14.746], [-5.056, 20.933, 12.4], [1.011, 2.234, 12.4], [-0.506, 14.936, 12.4], [-7.585, 9.996, 12.4], [-8.09, 14.23, 12.4], [-8.596, 18.464, 12.4], [4.045, 8.938, 12.4], [-3.034, 3.998, 12.4], [-3.54, 8.232, 12.4], [-4.045, 12.466, 12.4], [-4.551, 16.7, 12.4], [0.506, 6.468, 12.4], [0.0, 10.702, 12.4], [3.034, 6.703, 10.896], [2.528, 10.937, 10.896], [-5.562, 14.465, 10.896], [-6.068, 18.699, 10.896], [6.573, 9.173, 10.896], [-0.506, 4.234, 10.896], [-1.011, 8.468, 10.896], [-1.517, 12.701, 10.896], [-2.022, 16.935, 10.896], [-9.102, 11.996, 10.896], [-9.607, 16.229, 10.896], [-4.551, 5.998, 10.896], [-5.056, 10.232, 10.896], [-7.585, 20.698, 8.502], [-1.517, 1.999, 8.502], [-3.034, 14.7, 8.502], [-3.54, 18.934, 8.502], [-10.618, 13.995, 8.502], [2.022, 4.469, 8.502], [1.517, 8.703, 8.502], [1.011, 12.936, 8.502], [-6.068, 7.997, 8.502], [-6.573, 12.231, 8.502], [-7.079, 16.464, 8.502], [-2.022, 6.233, 8.502], [-2.528, 10.467, 8.502], [0.506, 6.468, 7.0], [0.0, 10.702, 7.0], [-8.09, 14.23, 7.0], [-8.596, 18.464, 7.0], [4.045, 8.938, 7.0], [-3.034, 3.998, 7.0], [-3.54, 8.232, 7.0], [-4.045, 12.466, 7.0], [-4.551, 16.7, 7.0], [-5.056, 20.933, 7.0], [1.011, 2.234, 7.0], [-0.506, 14.936, 7.0], [-7.585, 9.996, 7.0]]}, "structure_after_dft": {"cell_A": [[6.573, 9.173, 0.0], [-13.147, 13.76, 0.0], [0.0, 0.0, 28.715]], "symbols": ["P", "P", "P", "P", "P", "P", "P", "P", "P", "P", "P", "P", "P", "P", "P", "P", "P", "P", "P", "P", "P", "P", "P", "P", "P", "P", "P", "P", "P", "P", "P", "P", "P", "P", "P", "P", "P", "P", "P", "P", "P", "P", "P", "P", "P", "P", "P", "P", "P", "P", "P", "P", "P", "P", "P", "P", "Sb", "Sb", "Sb", "Sb", "Sb", "Sb", "Sb", "Sb", "Sb", "Sb", "Sb", "Sb", "Sb", "Sb", "Sb", "Sb", "Sb", "Sb", "Sb", "Sb", "Sb", "Sb", "Sb", "Sb", "Sb", "Sb", "Sb", "Sb", "Sb", "Sb", "Sb", "Sb", "Sb", "Sb", "Sb", "Sb", "Sb", "Sb", "Sb", "Sb", "Sb", "Sb", "Sb", "Sb", "Sb", "Sb", "Sb", "Sb", "Sb", "Sb", "Sb", "Sb", "Sb", "Sb", "Sb", "Sb", "Sb", "Sb", "Sb", "Sb", "Sb", "Sb", "Sb", "Sb", "Sb", "Sb", "Sb", "Sb", "Sb", "Sb", "Sb", "Sb", "Sb", "Sb", "Sb", "Sb", "Sb", "Sb"], "positions_A": [[-11.272, 16.119, 21.672], [-9.632, 17.593, 21.667], [-9.633, 18.43, 19.565], [-11.293, 19.897, 19.593], [-7.99, 11.536, 21.679], [-6.346, 13.008, 21.699], [-6.342, 13.81, 19.583], [-7.977, 15.304, 19.571], [-7.992, 16.124, 21.679], [-6.345, 17.596, 21.725], [-6.348, 18.394, 19.608], [-7.975, 19.899, 19.565], [-7.995, 20.708, 21.676], [-6.346, 22.178, 21.74], [-6.347, 22.978, 19.628], [-7.977, 24.48, 19.562], [-4.702, 6.951, 21.736], [-3.057, 8.424, 21.671], [-3.074, 9.233, 19.559], [-4.704, 10.735, 19.606], [-4.702, 11.53, 21.725], [-3.06, 13.005, 21.674], [-3.073, 13.82, 19.564], [-4.709, 15.315, 19.581], [-4.704, 16.116, 21.7], [-3.061, 17.589, 21.678], [-3.068, 18.414, 19.572], [-4.714, 19.896, 19.564], [-4.703, 20.704, 21.679], [-3.06, 22.175, 21.675], [-3.06, 23.009, 19.572], [-4.719, 24.478, 19.567], [-1.424, 2.357, 21.672], [0.224, 3.825, 21.73], [0.235, 4.635, 19.627], [-1.407, 6.121, 19.564], [-1.423, 6.943, 21.669], [0.221, 8.413, 21.705], [0.242, 9.229, 19.605], [-1.413, 10.698, 19.568], [-1.418, 11.536, 21.668], [0.222, 13.008, 21.675], [0.244, 13.821, 19.571], [-1.415, 15.286, 19.57], [-1.417, 16.124, 21.671], [0.224, 17.596, 21.674], [0.238, 18.403, 19.563], [-1.41, 19.879, 19.574], [1.877, 6.952, 21.693], [3.517, 8.427, 21.668], [3.508, 9.252, 19.562], [1.859, 10.732, 19.619], [1.874, 11.543, 21.719], [3.518, 13.014, 21.67], [3.502, 13.829, 19.56], [1.867, 15.326, 19.626], [-9.036, 12.067, 16.242], [-9.538, 16.293, 16.264], [-4.469, 6.056, 16.183], [-4.989, 10.279, 16.2], [-5.482, 14.532, 16.219], [-5.977, 18.796, 16.201], [0.068, 0.099, 16.176], [-0.467, 4.305, 16.194], [-0.965, 8.526, 16.238], [-1.439, 12.775, 16.255], [-1.939, 17.02, 16.24], [3.134, 6.775, 16.254], [2.636, 11.013, 16.209], [-7.528, 20.758, 14.689], [-1.456, 2.059, 14.646], [-2.955, 14.758, 14.725], [-3.455, 18.991, 14.698], [-10.538, 14.055, 14.706], [2.089, 4.524, 14.745], [1.571, 8.745, 14.748], [1.058, 12.97, 14.706], [-6.022, 8.036, 14.687], [-6.527, 12.281, 14.716], [-7.029, 16.523, 14.732], [-1.961, 6.294, 14.668], [-2.46, 10.527, 14.718], [-5.056, 20.933, 12.373], [1.011, 2.234, 12.373], [-0.506, 14.936, 12.373], [-7.585, 9.996, 12.373], [-8.09, 14.23, 12.373], [-8.596, 18.464, 12.373], [4.045, 8.938, 12.373], [-3.034, 3.998, 12.373], [-3.54, 8.232, 12.373], [-4.045, 12.466, 12.373], [-4.551, 16.7, 12.373], [0.506, 6.468, 12.373], [0.0, 10.702, 12.373], [3.034, 6.703, 10.877], [2.528, 10.937, 10.877], [-5.562, 14.465, 10.877], [-6.068, 18.699, 10.877], [6.573, 9.173, 10.877], [-0.506, 4.234, 10.877], [-1.011, 8.468, 10.877], [-1.517, 12.701, 10.877], [-2.022, 16.935, 10.877], [-9.102, 11.996, 10.877], [-9.607, 16.229, 10.877], [-4.551, 5.998, 10.877], [-5.056, 10.232, 10.877], [-7.585, 20.698, 8.549], [-1.517, 1.999, 8.549], [-3.034, 14.7, 8.549], [-3.54, 18.934, 8.549], [-10.618, 13.995, 8.549], [2.022, 4.469, 8.549], [1.517, 8.703, 8.549], [1.011, 12.936, 8.549], [-6.068, 7.997, 8.549], [-6.573, 12.231, 8.549], [-7.079, 16.464, 8.549], [-2.022, 6.233, 8.549], [-2.528, 10.467, 8.549], [0.506, 6.468, 7.036], [0.0, 10.702, 7.036], [-8.09, 14.23, 7.036], [-8.596, 18.464, 7.036], [4.045, 8.938, 7.036], [-3.034, 3.998, 7.036], [-3.54, 8.232, 7.036], [-4.045, 12.466, 7.036], [-4.551, 16.7, 7.036], [-5.056, 20.933, 7.036], [1.011, 2.234, 7.036], [-0.506, 14.936, 7.036], [-7.585, 9.996, 7.036]]}}, {"contact_thickness": "8 planes", "contact_strains": [0.021, -0.0196], "area_A2": 211.04, "weight": 0.5, "values": {"electron_barrier_eV": 0.56, "hole_barrier_eV": 0.957, "work_function_of_slab_underside_eV": 4.328, "vacuum_level_change_on_adding_sheet_eV": 0.214, "rigid_work_of_separation_J_per_m2": 0.311, "spacing_between_outer_planes_A": 3.357}, "largest_force_eV_per_A": 0.01, "structure_from_learned_potential": {"cell_A": [[6.573, 9.173, 0.0], [-13.147, 13.76, 0.0], [0.0, 0.0, 32.621]], "symbols": ["P", "P", "P", "P", "P", "P", "P", "P", "P", "P", "P", "P", "P", "P", "P", "P", "P", "P", "P", "P", "P", "P", "P", "P", "P", "P", "P", "P", "P", "P", "P", "P", "P", "P", "P", "P", "P", "P", "P", "P", "P", "P", "P", "P", "P", "P", "P", "P", "P", "P", "P", "P", "P", "P", "P", "P", "Sb", "Sb", "Sb", "Sb", "Sb", "Sb", "Sb", "Sb", "Sb", "Sb", "Sb", "Sb", "Sb", "Sb", "Sb", "Sb", "Sb", "Sb", "Sb", "Sb", "Sb", "Sb", "Sb", "Sb", "Sb", "Sb", "Sb", "Sb", "Sb", "Sb", "Sb", "Sb", "Sb", "Sb", "Sb", "Sb", "Sb", "Sb", "Sb", "Sb", "Sb", "Sb", "Sb", "Sb", "Sb", "Sb", "Sb", "Sb", "Sb", "Sb", "Sb", "Sb", "Sb", "Sb", "Sb", "Sb", "Sb", "Sb", "Sb", "Sb", "Sb", "Sb", "Sb", "Sb", "Sb", "Sb", "Sb", "Sb", "Sb", "Sb", "Sb", "Sb", "Sb", "Sb", "Sb", "Sb", "Sb", "Sb", "Sb", "Sb", "Sb", "Sb", "Sb", "Sb", "Sb", "Sb", "Sb", "Sb", "Sb", "Sb", "Sb", "Sb", "Sb", "Sb", "Sb", "Sb", "Sb", "Sb", "Sb", "Sb", "Sb", "Sb", "Sb", "Sb"], "positions_A": [[-11.27, 16.105, 25.566], [-9.633, 17.567, 25.536], [-9.642, 18.412, 23.454], [-11.295, 19.869, 23.507], [-7.995, 11.52, 25.541], [-6.356, 12.983, 25.566], [-6.346, 13.797, 23.471], [-7.985, 15.276, 23.461], [-7.996, 16.104, 25.553], [-6.353, 17.563, 25.589], [-6.354, 18.376, 23.495], [-7.986, 19.867, 23.471], [-7.999, 20.687, 25.565], [-6.349, 22.142, 25.616], [-6.354, 22.958, 23.527], [-7.984, 24.45, 23.474], [-4.707, 6.949, 25.618], [-3.057, 8.403, 25.563], [-3.071, 9.225, 23.47], [-4.703, 10.715, 23.499], [-4.704, 11.529, 25.593], [-3.06, 12.989, 25.546], [-3.071, 13.817, 23.456], [-4.711, 15.294, 23.474], [-4.7, 16.109, 25.57], [-3.062, 17.573, 25.533], [-3.073, 18.408, 23.445], [-4.721, 19.872, 23.463], [-4.698, 20.688, 25.558], [-3.061, 22.152, 25.53], [-3.07, 22.996, 23.448], [-4.725, 24.45, 23.477], [-1.428, 2.341, 25.565], [0.223, 3.794, 25.616], [0.227, 4.62, 23.532], [-1.413, 6.094, 23.468], [-1.426, 6.932, 25.553], [0.218, 8.39, 25.585], [0.239, 9.226, 23.503], [-1.416, 10.68, 23.459], [-1.423, 11.526, 25.541], [0.214, 12.989, 25.561], [0.241, 13.817, 23.474], [-1.413, 15.271, 23.454], [-1.422, 16.115, 25.538], [0.216, 17.577, 25.554], [0.237, 18.393, 23.46], [-1.411, 19.858, 23.452], [1.872, 6.944, 25.59], [3.517, 8.4, 25.55], [3.504, 9.239, 23.466], [1.862, 10.715, 23.536], [1.867, 11.54, 25.621], [3.519, 12.991, 25.561], [3.502, 13.816, 23.47], [1.87, 15.306, 23.528], [-9.051, 12.056, 20.171], [-9.554, 16.282, 20.188], [-4.488, 6.052, 20.116], [-5.001, 10.278, 20.118], [-5.491, 14.524, 20.131], [-5.988, 18.78, 20.116], [0.058, 0.082, 20.108], [-0.47, 4.299, 20.13], [-0.966, 8.529, 20.16], [-1.452, 12.776, 20.171], [-1.959, 17.012, 20.166], [3.111, 6.766, 20.176], [2.609, 11.004, 20.142], [-7.545, 20.745, 18.626], [-1.474, 2.048, 18.6], [-2.968, 14.751, 18.638], [-3.471, 18.985, 18.621], [-10.559, 14.045, 18.634], [2.072, 4.516, 18.663], [1.56, 8.744, 18.662], [1.047, 12.973, 18.636], [-6.04, 8.032, 18.624], [-6.545, 12.272, 18.643], [-7.045, 16.508, 18.657], [-1.975, 6.284, 18.614], [-2.471, 10.518, 18.639], [-5.056, 20.933, 16.303], [1.011, 2.234, 16.303], [-0.506, 14.936, 16.303], [-7.585, 9.996, 16.303], [-8.09, 14.23, 16.303], [-8.596, 18.464, 16.303], [4.045, 8.938, 16.303], [-3.034, 3.998, 16.303], [-3.54, 8.232, 16.303], [-4.045, 12.466, 16.303], [-4.551, 16.7, 16.303], [0.506, 6.468, 16.303], [0.0, 10.702, 16.303], [3.034, 6.703, 14.802], [2.528, 10.937, 14.802], [-5.562, 14.465, 14.802], [-6.068, 18.699, 14.802], [6.573, 9.173, 14.802], [-0.506, 4.234, 14.802], [-1.011, 8.468, 14.802], [-1.517, 12.701, 14.802], [-2.022, 16.935, 14.802], [-9.102, 11.996, 14.802], [-9.607, 16.229, 14.802], [-4.551, 5.998, 14.802], [-5.056, 10.232, 14.802], [-7.585, 20.698, 12.38], [-1.517, 1.999, 12.38], [-3.034, 14.7, 12.38], [-3.54, 18.934, 12.38], [-10.618, 13.995, 12.38], [2.022, 4.469, 12.38], [1.517, 8.703, 12.38], [1.011, 12.936, 12.38], [-6.068, 7.997, 12.38], [-6.573, 12.231, 12.38], [-7.079, 16.464, 12.38], [-2.022, 6.233, 12.38], [-2.528, 10.467, 12.38], [0.506, 6.468, 10.879], [0.0, 10.702, 10.879], [-8.09, 14.23, 10.879], [-8.596, 18.464, 10.879], [4.045, 8.938, 10.879], [-3.034, 3.998, 10.879], [-3.54, 8.232, 10.879], [-4.045, 12.466, 10.879], [-4.551, 16.7, 10.879], [-5.056, 20.933, 10.879], [1.011, 2.234, 10.879], [-0.506, 14.936, 10.879], [-7.585, 9.996, 10.879], [3.034, 6.703, 8.505], [2.528, 10.937, 8.505], [-5.562, 14.465, 8.505], [-6.068, 18.699, 8.505], [6.573, 9.173, 8.505], [-0.506, 4.234, 8.505], [-1.011, 8.468, 8.505], [-1.517, 12.701, 8.505], [-2.022, 16.935, 8.505], [-9.102, 11.996, 8.505], [-9.607, 16.229, 8.505], [-4.551, 5.998, 8.505], [-5.056, 10.232, 8.505], [-2.023, 6.233, 7.0], [-2.528, 10.467, 7.0], [-10.618, 13.995, 7.0], [2.022, 4.469, 7.0], [1.517, 8.703, 7.0], [1.011, 12.936, 7.0], [-6.068, 7.997, 7.0], [-6.573, 12.231, 7.0], [-7.079, 16.464, 7.0], [-7.585, 20.698, 7.0], [-1.517, 1.999, 7.0], [-3.034, 14.7, 7.0], [-3.54, 18.934, 7.0]]}, "structure_after_dft": {"cell_A": [[6.573, 9.173, 0.0], [-13.147, 13.76, 0.0], [0.0, 0.0, 32.621]], "symbols": ["P", "P", "P", "P", "P", "P", "P", "P", "P", "P", "P", "P", "P", "P", "P", "P", "P", "P", "P", "P", "P", "P", "P", "P", "P", "P", "P", "P", "P", "P", "P", "P", "P", "P", "P", "P", "P", "P", "P", "P", "P", "P", "P", "P", "P", "P", "P", "P", "P", "P", "P", "P", "P", "P", "P", "P", "Sb", "Sb", "Sb", "Sb", "Sb", "Sb", "Sb", "Sb", "Sb", "Sb", "Sb", "Sb", "Sb", "Sb", "Sb", "Sb", "Sb", "Sb", "Sb", "Sb", "Sb", "Sb", "Sb", "Sb", "Sb", "Sb", "Sb", "Sb", "Sb", "Sb", "Sb", "Sb", "Sb", "Sb", "Sb", "Sb", "Sb", "Sb", "Sb", "Sb", "Sb", "Sb", "Sb", "Sb", "Sb", "Sb", "Sb", "Sb", "Sb", "Sb", "Sb", "Sb", "Sb", "Sb", "Sb", "Sb", "Sb", "Sb", "Sb", "Sb", "Sb", "Sb", "Sb", "Sb", "Sb", "Sb", "Sb", "Sb", "Sb", "Sb", "Sb", "Sb", "Sb", "Sb", "Sb", "Sb", "Sb", "Sb", "Sb", "Sb", "Sb", "Sb", "Sb", "Sb", "Sb", "Sb", "Sb", "Sb", "Sb", "Sb", "Sb", "Sb", "Sb", "Sb", "Sb", "Sb", "Sb", "Sb", "Sb", "Sb", "Sb", "Sb", "Sb", "Sb"], "positions_A": [[-11.264, 16.108, 25.535], [-9.625, 17.58, 25.525], [-9.627, 18.418, 23.427], [-11.286, 19.883, 23.458], [-7.984, 11.523, 25.536], [-6.34, 12.993, 25.558], [-6.336, 13.797, 23.447], [-7.971, 15.289, 23.434], [-7.985, 16.111, 25.538], [-6.339, 17.581, 25.582], [-6.342, 18.382, 23.47], [-7.969, 19.884, 23.429], [-7.988, 20.696, 25.536], [-6.339, 22.164, 25.596], [-6.34, 22.966, 23.489], [-7.971, 24.465, 23.426], [-4.694, 6.939, 25.595], [-3.05, 8.409, 25.533], [-3.066, 9.221, 23.424], [-4.697, 10.72, 23.47], [-4.696, 11.518, 25.583], [-3.053, 12.99, 25.533], [-3.066, 13.808, 23.427], [-4.702, 15.3, 23.446], [-4.696, 16.105, 25.56], [-3.054, 17.576, 25.534], [-3.062, 18.402, 23.432], [-4.708, 19.881, 23.429], [-4.695, 20.692, 25.539], [-3.053, 22.162, 25.531], [-3.055, 22.998, 23.433], [-4.712, 24.464, 23.432], [-1.416, 2.344, 25.532], [0.231, 3.811, 25.588], [0.241, 4.624, 23.489], [-1.401, 6.106, 23.426], [-1.415, 6.93, 25.528], [0.228, 8.399, 25.562], [0.249, 9.218, 23.466], [-1.406, 10.685, 23.428], [-1.412, 11.521, 25.525], [0.227, 12.993, 25.537], [0.25, 13.809, 23.436], [-1.408, 15.272, 23.431], [-1.41, 16.11, 25.529], [0.23, 17.581, 25.536], [0.245, 18.39, 23.429], [-1.403, 19.865, 23.435], [1.884, 6.942, 25.555], [3.524, 8.414, 25.527], [3.514, 9.241, 23.425], [1.866, 10.72, 23.484], [1.881, 11.532, 25.582], [3.526, 13.001, 25.532], [3.509, 13.816, 23.424], [1.874, 15.311, 23.488], [-9.029, 12.069, 20.107], [-9.53, 16.294, 20.128], [-4.466, 6.058, 20.049], [-4.987, 10.28, 20.065], [-5.479, 14.532, 20.081], [-5.975, 18.795, 20.065], [0.072, 0.098, 20.042], [-0.463, 4.306, 20.061], [-0.96, 8.527, 20.107], [-1.436, 12.776, 20.123], [-1.934, 17.02, 20.107], [3.139, 6.777, 20.121], [2.64, 11.014, 20.076], [-7.522, 20.76, 18.553], [-1.45, 2.06, 18.512], [-2.949, 14.759, 18.591], [-3.449, 18.992, 18.565], [-10.532, 14.057, 18.572], [2.096, 4.527, 18.611], [1.576, 8.747, 18.615], [1.063, 12.971, 18.573], [-6.016, 8.037, 18.551], [-6.52, 12.282, 18.578], [-7.023, 16.525, 18.593], [-1.954, 6.296, 18.534], [-2.454, 10.529, 18.586], [-5.056, 20.933, 16.256], [1.011, 2.234, 16.256], [-0.506, 14.936, 16.256], [-7.585, 9.996, 16.256], [-8.09, 14.23, 16.256], [-8.596, 18.464, 16.256], [4.045, 8.938, 16.256], [-3.034, 3.998, 16.256], [-3.54, 8.232, 16.256], [-4.045, 12.466, 16.256], [-4.551, 16.7, 16.256], [0.506, 6.468, 16.256], [0.0, 10.702, 16.256], [3.034, 6.703, 14.752], [2.528, 10.937, 14.752], [-5.562, 14.465, 14.752], [-6.068, 18.699, 14.752], [6.573, 9.173, 14.752], [-0.506, 4.234, 14.752], [-1.011, 8.468, 14.752], [-1.517, 12.701, 14.752], [-2.022, 16.935, 14.752], [-9.102, 11.996, 14.752], [-9.607, 16.229, 14.752], [-4.551, 5.998, 14.752], [-5.056, 10.232, 14.752], [-7.585, 20.698, 12.449], [-1.517, 1.999, 12.449], [-3.034, 14.7, 12.449], [-3.54, 18.934, 12.449], [-10.618, 13.995, 12.449], [2.022, 4.469, 12.449], [1.517, 8.703, 12.449], [1.011, 12.936, 12.449], [-6.068, 7.997, 12.449], [-6.573, 12.231, 12.449], [-7.079, 16.464, 12.449], [-2.022, 6.233, 12.449], [-2.528, 10.467, 12.449], [0.506, 6.468, 10.946], [0.0, 10.702, 10.946], [-8.09, 14.23, 10.946], [-8.596, 18.464, 10.946], [4.045, 8.938, 10.946], [-3.034, 3.998, 10.946], [-3.54, 8.232, 10.946], [-4.045, 12.466, 10.946], [-4.551, 16.7, 10.946], [-5.056, 20.933, 10.946], [1.011, 2.234, 10.946], [-0.506, 14.936, 10.946], [-7.585, 9.996, 10.946], [3.034, 6.703, 8.628], [2.528, 10.937, 8.628], [-5.562, 14.465, 8.628], [-6.068, 18.699, 8.628], [6.573, 9.173, 8.628], [-0.506, 4.234, 8.628], [-1.011, 8.468, 8.628], [-1.517, 12.701, 8.628], [-2.022, 16.935, 8.628], [-9.102, 11.996, 8.628], [-9.607, 16.229, 8.628], [-4.551, 5.998, 8.628], [-5.056, 10.232, 8.628], [-2.023, 6.233, 7.114], [-2.528, 10.467, 7.114], [-10.618, 13.995, 7.114], [2.022, 4.469, 7.114], [1.517, 8.703, 7.114], [1.011, 12.936, 7.114], [-6.068, 7.997, 7.114], [-6.573, 12.231, 7.114], [-7.079, 16.464, 7.114], [-7.585, 20.698, 7.114], [-1.517, 1.999, 7.114], [-3.034, 14.7, 7.114], [-3.54, 18.934, 7.114]]}}], "run_times": ["starting structure from the learned potential PET-MAD, 2 runs (134 to 160 atoms): 33 to 38 s each on 16 vCPUs (AMD EPYC, Intel Xeon).", "r²SCAN+rVV10 relaxation in our DFT code, 2 runs (134 to 160 atoms): 528 to 1,239 s each on 60 vCPUs (AMD EPYC).", "r²SCAN+rVV10 single point in our DFT code, 2 runs (134 to 160 atoms): 201 to 212 s each on 60 vCPUs (AMD EPYC).", "r²SCAN+rVV10 single points on the whole and its two parts in our DFT code, 2 runs (134 to 160 atoms): 156 to 423 s each on 60 vCPUs (AMD EPYC)."]}